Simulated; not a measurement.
{"title": "Diffusion of Ca through HfN, by Hf vacancies", "series": ["Ca in conducting nitrides, on a metal's site", "Guests in HfN, on the Hf site"], "method": "Plane-wave PAW DFT in our DFT code, in a neutral periodic cell of the ideal crystal, of fixed size, at 0 K, with no zero-point energy or spin–orbit coupling. The learned potential PET-OMat-S 1.0 proposed starting structures, and gives none of the values. r²SCAN relaxed them with quicker settings: a 2×2×2 k-mesh, a smearing of 0.2 eV, coarser grids, larger cores for a host's late metals, and plane waves that fade out around 390 eV. r²SCAN's energies are single points at those structures, on a 6×6×6 mesh (interpolated from a coarser one) with that cutoff at 510 eV and a search for lower electronic and magnetic states, and are extrapolated from a smearing of 0.1 eV to none. PBEsol, RPBE and optB86b-vdW gave single points on the coarse mesh, with spin only where r²SCAN has moments and with those structures stretched to each one's own lattice, and take r²SCAN's correction for the mesh.", "search": "The potential found 3 forms and tried 29 paths between them. r²SCAN then made 4 relaxations, screened the saddles that could matter by single points, and made 6 climbing-image elastic bands, from bent starts. No saddle's vibrations were calculated. The search allows one vacancy, within 5.8 Å of the guest, and at most one host atom on a wrong site, so it leaves out clusters of vacancies. This is diffusion through the perfect lattice, while in a real film grain boundaries are often much faster.", "definitions": "The migration barrier is the highest saddle of the lowest path found on which the guest can travel without end, over the defect's lowest form. The pair has to travel as a whole, so the vacancy must also get round the guest, or leave it and come back. A binding energy is positive where the two attract. The activation energies are the highest saddle over the lone guest on its site, with and without the cost of making the vacancy, and hold at low temperature while few guests are paired. But where a vacancy costs less than the binding energy, most guests on these sites are paired in equilibrium, so the one with equilibrium vacancies counts from the pair, and equals the migration barrier. Clusters aren't allowed for. A guest that prefers another sort of site has to pay that difference too. A removed host atom goes to a reservoir at either of two limits. Each is where the host meets that pure element (hexagonal close-packed Hf; N₂ gas) or, if that comes first, where the other element's vacancies cost nothing. Each method has its own limits, which are named as in r²SCAN. These are outer bounds, which ignore antisites, the host's other compounds and any that the guest would form. A relaxation volume is by how much the defect would swell a free crystal, and directions are on the conventional cell's three axes.", "known_errors": "Against measurements, the main method's activation energies with equilibrium vacancies, taken at a pure element's chemical potential or midway between the two and not at these records' narrower limits, were 51% off on average (2.25 eV, and at worst 101% too high, for Mo in MoSi₂) for 10 cases in TiC, ZrC, NbC, NiAl, MoSi₂, TiSi₂, CoSi₂ and TiN, and 9 were too high. That misses our mark for the values. The other functionals erred alike. The cell's size and the search's limits explain a part. The rest, which wasn't tested, is probably that real samples are off stoichiometry, and diffuse by clusters of defects or along boundaries. So diffusion in a real film may be many decades faster. The barrier wasn't checked apart from the other terms. In tests, a final mesh 1.6 times as dense moved 9 barriers by 0.01 eV on average (0.4% of their size, and 0.03 eV at most), and 21 vacancies' formation energies by 0.03 eV on average (1.4% of their size, and 0.13 eV at most). Cells of twice the size moved 14 barriers by 0.09 eV on average (3.0% of their size, and 0.39 eV at most), and 12 vacancies' formation energies by 0.07 eV on average (2.3% of their size, and 0.29 eV at most). VASP in our DFT code's place moved 7 barriers by 0.01 eV on average (0.3% of their size, and 0.02 eV at most), and 4 vacancies' formation energies by 0.01 eV on average (0.3% of their size, and 0.02 eV at most). The search can miss a lower path or form. Of 53 routes that a test searched again, twice as hard and with other potentials, 4 ended with a saddle or a resting form over 0.1 eV lower, and 2 with one that much higher, by up to 23% of the barrier. Binding energies are less sure in proportion. The denser mesh moved 7 of them by 0.03 eV on average (9% of their size, and 0.06 eV at most), and the larger cells moved 10 by 0.04 eV (10%, and 0.14 eV at most).", "host": {"name": "HfN", "structure": "rock salt", "space_group": "Fm-3m (225)", "r²SCAN lattice constants, Å": [4.526, 4.526, 4.526], "r²SCAN bulk modulus, GPa": 282, "supercell": "128 sites, at least 12.8 Å from their images", "formation energy, eV per atom": {"r²SCAN": -1.88, "PBEsol": -1.88, "RPBE": -1.46, "optB86b-vdW": -1.88}, "r²SCAN mean Bader charges, e": {"Hf": 2.02, "N": -2.02}, "r²SCAN chemical potentials, in eV from the pure elements'": {"Hf-rich (where N vacancies cost nothing)": {"Hf": -0.43, "N": -3.33}, "N-rich (where Hf vacancies cost nothing)": {"Hf": -1.31, "N": -2.44}}}, "values": {"migration barrier, eV": {"r²SCAN": 4.75, "PBEsol": 4.92, "RPBE": 4.41, "optB86b-vdW": 4.79}, "vacancy's formation energy, eV": {"against pure Hf": {"r²SCAN": 1.31, "PBEsol": 2.24, "RPBE": 1.14, "optB86b-vdW": 1.97}, "Hf-rich (where N vacancies cost nothing)": {"r²SCAN": 0.89, "PBEsol": 1.9, "RPBE": 0.77, "optB86b-vdW": 1.66}, "N-rich (where Hf vacancies cost nothing)": {"r²SCAN": 0.0, "PBEsol": 0.0, "RPBE": 0.0, "optB86b-vdW": 0.0}}, "activation energy with equilibrium vacancies, eV": {"Hf-rich (where N vacancies cost nothing)": {"r²SCAN": 5.62, "PBEsol": 6.78, "RPBE": 5.14, "optB86b-vdW": 6.42}, "N-rich (where Hf vacancies cost nothing)": {"r²SCAN": 4.75, "PBEsol": 4.92, "RPBE": 4.41, "optB86b-vdW": 4.79}}, "binding energy of the lowest pair, eV": {"r²SCAN": 0.02, "PBEsol": 0.03, "RPBE": 0.03, "optB86b-vdW": 0.03}, "activation energy at a fixed concentration of vacancies, eV": {"r²SCAN": 4.73, "PBEsol": 4.89, "RPBE": 4.38, "optB86b-vdW": 4.76}, "r²SCAN binding energy of a pair 5.54 Å apart, eV": 0.02, "the path's highest hop that moves the guest": {"in which": "the guest moves 3.05 Å", "its top over the lowest pair, eV": {"r²SCAN": 3.68, "PBEsol": 3.7, "RPBE": 3.34, "optB86b-vdW": 3.65}}, "directions": "That barrier is for travel in all three dimensions.", "agreement": "r²SCAN, PBEsol, RPBE and optB86b-vdW put the migration barrier from 4.41 to 4.92 eV, a spread of 11% of r²SCAN's value."}, "rates": {"about": "Each is log₁₀ of a rate in s⁻¹, as ν exp(−E/kT) with that functional's energy. ν is 3.8 THz, the frequency in a sine-shaped well of the limiting hop's r²SCAN height, length and mass. That leaves out the entropy and the number of equivalent hops, which can add two or more decades, and an error of 0.1 eV is 0.75 decades at 400 °C.", "one pair's passages over the highest saddle": {"100 °C": {"r²SCAN": -51.6, "PBEsol": -53.8, "RPBE": -46.9, "optB86b-vdW": -52.1}, "400 °C": {"r²SCAN": -23.0, "PBEsol": -24.2, "RPBE": -20.4, "optB86b-vdW": -23.3}, "800 °C": {"r²SCAN": -9.7, "PBEsol": -10.5, "RPBE": -8.1, "optB86b-vdW": -9.9}}}, "the lowest form, in r²SCAN": {"form": "The guest is on a site of Hf, 0.01 Å from its centre. Empty site: Hf (5.5 Å from the guest).", "guest's nearest atoms' distances, Å": {"N": [2.34, 2.34, 2.34, 2.34, 2.34, 2.35]}, "guest's Bader charge, e": 1.32, "guest's Bader volume, Å³": 10.0, "guest's moment, μB": 0.0, "relaxation volume, Å³": 0.5, "atoms around the guest (x y z from it, Å)": "N 0.00 0.00 2.34; N 2.34 0.00 0.01; N 0.00 2.34 0.01; N 0.00 -2.34 -0.01; N -2.34 0.00 -0.01; N -0.01 -0.01 -2.35; Hf 2.26 2.26 -0.07; Hf 2.26 -2.26 -0.01; Hf 0.00 -2.26 2.26; Hf -2.26 2.26 -0.01; Hf -2.26 0.00 2.26; Hf 2.26 0.00 -2.26; Hf -0.01 2.26 -2.26; Hf -2.27 -2.27 -0.01; Hf -2.27 0.00 -2.27; Hf 0.00 -2.27 -2.28; Hf 0.05 2.26 2.31; Hf 2.26 0.05 2.31"}, "the highest saddle, in r²SCAN": {"on a hop in which": "an atom of Hf moves 3.05 Å", "that atom's nearest atoms' distances, Å": {"N": [2.0, 2.0, 2.23, 2.24]}, "guest's nearest atoms' distances, Å": {"N": [2.32, 2.34, 2.34, 2.38, 2.39, 2.39]}, "guest's Bader charge, e": 1.34, "guest's Bader volume, Å³": 10.2, "guest's moment, μB": 0.0, "relaxation volume, Å³": 8.9, "atoms around the guest (x y z from it, Å)": "N -2.31 -0.20 0.00; N 0.07 -0.13 -2.34; N 0.05 -0.07 2.34; N 2.38 -0.08 0.01; N -0.01 2.39 -0.08; N 0.07 -2.39 0.02; Hf -2.21 -0.04 2.23; Hf -2.22 -0.15 -2.22; Hf 0.01 2.20 2.26; Hf 0.23 2.04 -2.40; Hf 2.30 2.19 0.01; Hf -2.18 -2.39 0.02; Hf 2.31 -0.07 2.27; Hf 0.07 -2.34 -2.24; Hf 2.34 -0.10 -2.25; Hf 0.05 -2.34 2.28; Hf 2.32 -2.33 0.01"}, "path": {"about": "Energies here are r²SCAN's with the quicker settings, over form A, which is the lowest with the final ones. These hops can be repeated without end, and each round advances the guest by 1.6 Å along [1 -1 0] on average.", "forms": {"A": {"energy, eV": 0.0, "form": "The guest is on a site of Hf, 0.01 Å from its centre. Empty site: Hf (5.5 Å from the guest)."}, "B": {"energy, eV": 0.26, "form": "The guest is on a site of Hf, 0.07 Å from its centre. Empty site: Hf (3.1 Å from the guest)."}}, "hops": [{"from": "A", "to": "B", "in which": "an atom of Hf moves 3.05 Å", "top, eV": 4.83}, {"from": "B", "to": "B", "in which": "the guest moves 3.05 Å", "top, eV": 3.73}, {"from": "B", "to": "A", "in which": "an atom of Hf moves 3.05 Å", "top, eV": 4.83}]}, "run_times": ["r²SCAN relaxation of the perfect supercell, in our DFT code (128 atoms): 129 s on 16 vCPUs (AMD EPYC).", "r²SCAN single points at the full cutoff, on the fine mesh with a search for lower electronic states, and on the coarse mesh, in our DFT code, 6 runs (127 to 128 atoms): 46 to 54 s each on one H100.", "single points in PBEsol, RPBE, optB86b-vdW, in our DFT code, 2 runs (127 to 128 atoms): 206 to 272 s each on 8 vCPUs (AMD EPYC).", "relaxations of a reference crystal or molecule in each functional, in our DFT code, 8 runs (2 to 4 atoms): 7 to 22 s each on 8 vCPUs (AMD EPYC).", "a search for forms and paths with the learned potential PET-OMat-S 1.0, which only proposes structures (127 atoms): 270 s on 8 vCPUs (AMD EPYC).", "a stretch of the search for the lowest path, which is many r²SCAN relaxations and elastic bands, in our DFT code (127 atoms): 159 s on one H100.", "single points in PBEsol, RPBE, optB86b-vdW, in our DFT code, 2 runs (127 to 128 atoms): 13 to 30 s each on one H100.", "a search for single sites' forms with the learned potential PET-OMat-S 1.0, which only proposes structures, 2 runs (127 to 128 atoms): 56 to 274 s each on 4 vCPUs (AMD EPYC, Intel Xeon).", "r²SCAN relaxations of one site, in our DFT code, 2 runs (127 to 128 atoms): 121 to 181 s each on 8 vCPUs (AMD EPYC, Intel Xeon 6975P-C).", "r²SCAN single points at the full cutoff, on the fine mesh with a search for lower electronic states, and on the coarse mesh, in our DFT code (127 atoms): 830 s on 32 vCPUs (Intel Xeon)."]}